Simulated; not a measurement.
{"formula": "Na6TiI8", "space_group": "R-3m", "property": "effective masses", "method": {"name": "r²SCAN+U+rVV10 without spin–orbit coupling or phonons, as the bare bands' conductivity masses, averaged over each edge's carriers at 300 K", "program": "The DFT code and BoltzTraP2 26.3.1"}, "notes": ["A carrier's mass is the harmonic mean over directions.", "The distance to the next band is the least at one k-point, among the states within 0.1 eV of the edge.", "A density-of-states mass is that of one band with both spins which would hold as many carriers.", "Spin–orbit coupling on its heavy atoms can change the masses markedly.", "The moments are held in their order, which a real crystal may have lost at 300 K. Another order, even of nearly the same energy, can halve or double a heavy mass.", "These masses can depend strongly on the U, and with the same U two codes differed by a quarter in one of our tests. Real carriers in such a crystal may hop as small polarons, which are left out.", "Coordinates of k are in the reciprocal axes of the conventional cell.", "The remaining notes are on the crystal's structure and ground state.", "In our tests on five chlorides and bromides, the gap in r²SCAN with a U was up to 1.5 eV too narrow.", "r²SCAN+U+rVV10 can choose the wrong magnetic order, or give one to a crystal that really has none.", "With a U, an order of the d orbitals can distort a crystal far more than it really does."], "caution": "Some of these results are doubtful; see the notes after them.", "structure": {"cell": {"a": 8.987, "c": 21.893}, "sites": [["Na", "9d", 0.5, 0, 0.5], ["Na", "9e", 0.5, 0, 0], ["Ti", "3a", 0, 0, 0], ["I", "6c", 0, 0, 0.2499], ["I", "18h", 0.1572, 0.8428, 0.0783]], "relaxed_in": "r²SCAN+U+rVV10 (U = 1.4 eV on Ti)", "starting_structure": "a calculated one, made by putting other elements into a structure from the Materials Project or the Crystallography Open Database and relaxing it with the learned potential PET-OMat"}, "values": {"electron_mass_mₑ": 11, "electron_masses_by_direction_mₑ": {"in the ab plane": 8.7, "along c": 23}, "electron_density_of_states_mass_mₑ": 3.8, "effective_density_of_conduction_states_at_300_K_per_cm3": 1.8e+20, "conduction_bottom_at": "Γ", "distance_to_the_next_conduction_band_of_its_spin_eV": 0.62, "distance_to_the_conduction_bottom_of_the_other_spin_eV": 0.81, "hole_mass_mₑ": 14, "hole_masses_by_direction_mₑ": {"in the ab plane": 10, "along c": 38}, "hole_density_of_states_mass_mₑ": 7.7, "effective_density_of_valence_states_at_300_K_per_cm3": 5.3e+20, "valence_top_at": "zone-boundary point k = (0, 0.5, 1)", "distance_to_the_next_valence_band_of_its_spin_eV": 0.0, "distance_to_the_valence_top_of_the_other_spin_eV": 1.35}, "ground_state": {"method": "r²SCAN+U+rVV10", "program": "dft", "energy_above_hull_meV_per_atom": 10, "magnetic_order": "ferromagnetic", "kind_of_order_is_decided_in_this_method": false}, "notes_on_the_results": {"notes": ["The remaining notes are on the crystal's structure and ground state.", "The crystal's structure is within 0.1 Å of space group Fm-3m.", "The crystal's relaxation began in space group Fm-3m with 15 atoms in the primitive cell, and didn't keep that symmetry.", "The magnetic order is undecided, since the lowest states are too close to rank with confidence. The spins lie 9.0 Å or more apart and hardly couple, so they would be paramagnetic at all but the lowest temperatures.", "The gap depends on the order: in r²SCAN+U+rVV10 and on the same k-points, another state, with opposed spins and no net moment, has a gap that is 0.07 eV wider."], "on_the_method": {"known_error": "We have no test on magnets or on bands as narrow as its electrons' and holes', whose masses depend strongly on the functional and the U, and whose real carriers often hop as small polarons."}}, "run_times": {"this_property": ["r²SCAN+U+rVV10 single point with band energies, 5 runs (15 atoms, 128 k-points, spin-polarised): from 25 s (bands at 7 k-points) to 1.9 min (bands at 320 k-points) on 16 vCPUs, summing to 6.0 min.", "BoltzTraP2, band interpolation and Boltzmann transport (15 atoms, 3 bands, 111 irreducible k-points): 3 s on 4 vCPUs (AMD EPYC).", "Together these used 96 vCPU-minutes."]}}